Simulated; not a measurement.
{"formula": "TaZn2", "space_group": "P6_3/mmc", "property": "orbital make-up of the electronic states", "method": {"name": "r²SCAN, with Löwdin's projections of the states", "program": "our DFT code", "known_error": "In our tests on 61 crystals, our DFT code and VASP agreed within 0.05 eV on a centre and 1 point on a share nine times in ten, but another choice of orbitals often changes a share by 10 to 60% of itself, and typically moves a centre by 0.1 eV, or by 0.3 for an early metal's d and 0.7 for a metal's p."}, "notes": ["Our DFT code projects the states on free atoms' orbitals, made orthogonal by Löwdin's method, and our own script averages over energy, so counts and shares are approximate.", "A shell's centre is the mean energy of the middle 80% of its filled states, over all its element's atoms, and its marks are the means around their 10% and 90% points. Its count includes its share of the bonds, so a formally empty shell has one too.", "In our tests against measurement (in arXiv:1505.05245 and arXiv:2007.11150), r²SCAN put the d states of Zn and Cd 1.6 to 3.2 eV too high.", "Energies are from the Fermi level, and states are counted down to −17 eV. A shell may have gaps between its marks, so its centre is a mean and needn't be a level. Weight in a distant band can pull a mark far out, and the centre too.", "Densities of states are of both spins, and are converged to about 5%, except beside narrow peaks and in dips. Those at the Fermi level are averaged over about 0.1 eV, so beside a steep edge they take in its tail.", "The rest of the states lies in shells that aren't named, such as most elements' outer s, or in no orbital, as between the atoms. Most metals' empty p shells aren't projected on, so their neighbours' counts and shares take in part of that weight.", "These states are calculated without spin–orbit coupling, which would split Ta 5d."], "structure": {"cell": {"a": 5.01, "c": 8.03}, "sites": [["Ta", "4f", "1/3", "2/3", 0.0679], ["Zn", "2a", 0, 0, 0], ["Zn", "6h", 0.8276, 0.6552, 0.25]], "relaxed_in": "r²SCAN", "starting_structure": "a calculated one from the Materials Project"}, "values": {"filled_shells": {"Ta 5d": {"electrons_per_atom": 4.6, "centre_eV": -1.51, "lower_mark_eV": -5.5, "upper_mark_eV": -0.3}, "Zn 3d": {"electrons_per_atom": 9.9, "centre_eV": -7.39, "lower_mark_eV": -8.1, "upper_mark_eV": -6.7}}, "states_at_the_fermi_level_per_eV_per_atom": 0.32, "mean_states_per_eV_per_atom_in_ranges_from_the_fermi_level": {"−1.5 to 0 eV": 0.82, "−0.3 to 0 eV": 0.72, "0 to 0.3 eV": 0.21, "0 to 1.5 eV": 0.26}, "shares_at_the_fermi_level_percent": {"Ta 5d": 80, "Zn 3d": 3, "the rest": 17}, "states_at_the_fermi_level_per_eV_per_atom_of_its_element": {"Ta 5d": 0.76, "Zn 3d": 0.013}}, "ground_state": {"method": "r²SCAN", "program": "our DFT code", "energy_above_hull_meV_per_atom": 0, "magnetic_order": "none"}, "notes_on_the_results": {"notes": ["Within 1.5 eV of the Fermi level the density of states, per eV and atom and averaged over about 0.1 eV, is highest (1.27) at −0.35 eV. It stays above half of that from −1.08 to −0.12 eV. Within 1.5 eV of the Fermi level it is lowest (0.17) at +1.35 eV."]}, "run_times": {"this_property": ["Our DFT code, r²SCAN single point with density of states (12 atoms, 320 k-points, 1,800-point k-mesh for the density of states): 14 s on 16 vCPUs (AMD EPYC)."]}}